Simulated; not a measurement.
{"subject": "InAs with Te on 3.12% of the As sites (5.6×10²⁰ cm⁻³)", "series": ["Dopants on 3.12% of the As sites of InAs (5.6×10²⁰ cm⁻³)", "Te on As in InAs"], "host": {"name": "InAs", "space_group": "F-43m", "conventional_vectors_ang": {"a": [6.082, 0.0, 0.0], "b": [0.0, 6.082, 0.0], "c": [0.0, 0.0, 6.082]}, "about": "Its lattice was relaxed beforehand in our DFT code, with r²SCAN+rVV10.", "conduction_edge_at": "Γ", "valence_edge_at": "Γ"}, "cell": {"about": "One neutral dopant in a periodic cell with the undoped lattice, so the dopants form an ordered array, all of them substitutional, with no pairs, clusters or compensating defects. It doesn't show whether so much can be dissolved, or how much of it would be active in a real sample. In particular, one neutral dopant can't form a negative DX centre by taking another's electron.", "formula": "In32As31Te", "nearest_dopants_apart_ang": 12.2, "vectors_ang": [[12.165, 0.0, 0.0], [0.0, 12.165, 0.0], [0.0, 0.0, 12.165]]}, "structure": {"method": "r²SCAN in VASP 6.6.1 (our patched build), on a k-mesh of 3×3×3, through Γ, with our own optimiser. PBEsol first relaxed 6 starts with no symmetry in a cell of 64 atoms: the dopant on its site, with its neighbours moved out or in, with a bond broken in either of two ways, and shaken. r²SCAN then relaxed the lowest few there, each with the symmetry that it nearly had, and the best once more with no symmetry and a bond stretched. A form with less symmetry is taken only if it's lower by about 0.03 eV. In r²SCAN, a dopant whose valence differs from the replaced atom's began with a moment, and unless one is given lost it, or was lower without it. A hybrid's own relaxation, which wasn't run, might trap a carrier that this leaves free.", "site": "As site, beside 4 In", "point_group": "-43m", "keeps_the_site's_symmetry": true, "dopant's_move_ang": 0.0, "bonds_ang": ["In 2.872", "In 2.872", "In 2.872", "In 2.872"], "the_replaced_atom's_bonds_ang": ["In 2.634", "In 2.634", "In 2.634", "In 2.634"], "atoms_near_the_dopant_ang": ["Te 0.000 0.000 0.000", "In -1.658 -1.658 -1.658", "In -1.658 1.658 1.658", "In 1.658 -1.658 1.658", "In 1.658 1.658 -1.658"]}, "lattice_strain": {"method": "r²SCAN in VASP 6.6.1 (our patched build): the doped cell's stress, less the undoped cell's and corrected for the plane waves' cutoff and the forces left on its atoms, over the host's stiffness. This is the strain that would free the cell, to first order, averaged over the dopant's orientations. It includes the free carriers' own effect. The bands below are at the undoped lattice, and the gap's further change is the undoped host's under this strain, in r²SCAN.", "known_error": "Against measured lattices, for 17 dopants in Si, Ge, diamond, GaAs, GaSb and two oxides, the median error in the strain over the dopants' density was 0.25 Å³, or 9%, with every sign right, which passed our check. In those oxides, Nb's in SrTiO₃ was 1% too large, and Sn's in In₂O₃ 37% too small. It has no layered host. ", "mean_linear_strain_percent": 0.43, "linear_strain_over_the_dopants'_density_ang3": 7.74, "gap's_further_change_eV": -0.071}, "bands": {"method": "Each method is a self-consistent run in VASP 6.6.1 (our patched build) on the structure above, with a Gaussian smearing of 0.08 eV and no spin–orbit coupling. Our own script unfolds its orbitals by projecting them on the host's Bloch states. A doped cell's band edge is where most of the weight of the host's edge state has gone, so the dopant's own states may lie in the gap beyond it. Where the dopant splits degenerate states, an edge or valley is the mean of those that fold onto one k-point of the cell. Changes are from the same cell with no dopant, and an edge's own shift is against the mean potential at the cores of the host's atoms beyond the dopant's neighbours. A share on an atom is that of the weight within all the atoms' spheres. Carriers count as free where over half of their orbital (or 35%, if that gives a whole number of them) lies on the host's few states nearest the edge, or nearly all on its nearest dozen, and the edge itself holds some. Two filled orbitals that share one such state evenly count as one. The plane waves reach 330 eV, with the PAW files As_GW, In_d_GW and Te_GW. The undoped host's Fermi surface for that many carriers comes from fine k-meshes of its primitive cell, in the same method, at 0 K, and gives the rigid bands' values. The unfolded band's shift and slope at 4 pairs of k-points then give the values with the dopant, and those with the same carriers in a uniform background in its place. Those points lie away from the array's Bragg planes, on HSE06's surface for the nearest of 0.5, 1, 2 or 3 carriers in the cell. An ordered array also slows an orbital just by mixing in the host's states that it folds nearby, as a random alloy wouldn't. So the slope is divided by that which the same mixture of up to 14 of the nearest would have in the rigid bands. The Fermi level and the edges keep the array's repulsion between those states, except among nearly level ones, whose mean is taken. The optical mass is ne²/ε₀ωp², with ωp unscreened, so a measured plasma edge lies lower by about √ε∞. It has no enhancement by phonons. None of these functionals has the carriers' dynamical screening, which narrows a real doped crystal's gap, and only the hybrid has part of their exchange. The absorption edge is the lowest vertical transition that the carriers don't block, whether or not it's allowed, with no excitons or band tails. The band that holds no carriers is taken to shift as its edge does. The array folds host states near the conduction edge onto each other, and the dopant's self-consistent potential mixes them. The scattering potential is the root-mean-square matrix element between those that first become nearly level, about 1.27 eV from the edge and 0.90 Å⁻¹ apart, times the cell's volume. Where a second band is nearly level at the same wavevector, the mean includes the element with it too, which may be zero by symmetry. In the Born approximation the rate of scattering between them goes as its square. It isn't a mobility, and says nothing of scattering between other states. It's left out where the dopant mixes them strongly with further levels.", "known_error": "The masses missed our check against measured plasma energies: for 10 pairs of host and dopant, HSE06's median error was 32%, and the meta-GGAs' 19 to 34%. In HSE06, Mo in In₂O₃ got no mass, and counts as a miss. P in Ge was within 1%, Sn in In₂O₃ about 10% too light, C in GaAs 45% too heavy, and Nb in SrTiO₃ 65% too light. Two labs' masses for Al in ZnO themselves differ by a factor of 1.8. The rise of the absorption edge, or of the Fermi level over the valence edge, missed our check: for 10 donors in oxides and GaN, HSE06's was always above the measured one, by a median of 0.24 eV, or 82%, and the meta-GGAs' by 0.23 to 0.29 eV. It had the right order in 39 of the 41 pairs of one lab's samples that differ by over 0.05 eV. The gap's narrowing by carriers missed our check: for Si in β-Ga₂O₃ and Zn in GaAs, HSE06 gave only about 12% of that inferred from measurements, and the meta-GGAs about 5%. In our tests on F in ZnO and Al in Si, a cutoff of 620 eV with finer grids moved the meta-GGAs' change of gap, Fermi level and mass by at most 1%. For Al in 54 atoms of Si, a finer k-mesh moved HSE06's by 3%, 1% and under 1%. The array's shape matters. For 147 dopants in two shapes of cell, scaled to one concentration, r²SCAN's change of gap differed by a median of 0.012 eV (28% of it), and for one in ten by over 0.04 eV, or more than its own size. Between two shapes of cell, for 120 donors and acceptors in r²SCAN, the dopant's effect on the Fermi level differed by a median of 0.006 eV (2% of its depth), and for one in ten by over 0.04 eV (9%). Its effect on the mass differed by under 4% of the mass for nine in ten. ", "HSE06, a screened hybrid": {"k_mesh": "2×2×2, shifted off Γ", "spin": "It was run without spin.", "outcome": "Each dopant gives 1 free electron to the host's conduction band, or 5.6×10²⁰ cm⁻³.", "undoped_gap_eV": 0.381, "gap_change_eV": 0.008, "conduction_edge": {"shift_eV": -0.051, "weight_kept_percent": 99, "on_the_dopant_percent": 1.0}, "valence_edge": {"shift_eV": -0.059, "weight_kept_percent": 99, "on_the_dopant_percent": 2.5}, "free_electrons": {"with_the_dopant": {"fermi_level_above_the_conduction_edge_eV": 1.358, "fermi_level_above_the_valence_edge_eV": 1.747, "absorption_edge's_rise_eV": 1.452, "optical_mass_in_electron_masses": 0.229, "unscreened_plasma_energy_eV": 1.83}, "undoped_in_a_uniform_background": {"gap_change_eV": -0.036, "fermi_level_above_the_conduction_edge_eV": 1.378, "absorption_edge's_rise_eV": 1.428, "optical_mass_in_electron_masses": 0.227, "unscreened_plasma_energy_eV": 1.84}, "undoped_with_rigid_bands": {"fermi_level_above_the_conduction_edge_eV": 1.359, "absorption_edge's_rise_eV": 1.445, "optical_mass_in_electron_masses": 0.228, "unscreened_plasma_energy_eV": 1.83, "states_at_the_fermi_level_per_eV_cm3": 3e+21}}, "band_at_the_fermi_surface": {"slope_over_the_undoped_band's": 1.0, "at_each_pair_of_k_points": [1.0, 1.0, 0.99, 1.0], "with_only_the_seven_nearest_put_down_to_the_array": 1.0, "with_the_array's_own_slowing": 0.99, "weight_kept_percent": 99, "on_the_dopant_percent": 1.7, "mostly_in_its_shell": "s", "on_the_replaced_atom_when_undoped_percent": 1.2}, "scattering_potential_for_electrons_eV_ang3": 48.0}, "r²SCAN, a meta-GGA": {"k_mesh": "6×6×6, shifted off Γ", "spin": "It was run without spin.", "outcome": "Each dopant gives 1 free electron to the host's conduction band, or 5.6×10²⁰ cm⁻³.", "gap_change_eV": 0.033, "conduction_edge": {"shift_eV": -0.02, "weight_kept_percent": 99, "on_the_dopant_percent": 0.9}, "valence_edge": {"shift_eV": -0.053, "weight_kept_percent": 99, "on_the_dopant_percent": 2.5}, "free_electrons": {"with_the_dopant": {"fermi_level_above_the_conduction_edge_eV": 1.293, "fermi_level_above_the_valence_edge_eV": 1.455, "absorption_edge's_rise_eV": 1.405, "optical_mass_in_electron_masses": 0.237, "unscreened_plasma_energy_eV": 1.8}, "undoped_in_a_uniform_background": {"gap_change_eV": -0.008, "fermi_level_above_the_conduction_edge_eV": 1.312, "absorption_edge's_rise_eV": 1.382, "optical_mass_in_electron_masses": 0.235, "unscreened_plasma_energy_eV": 1.81}, "undoped_with_rigid_bands": {"fermi_level_above_the_conduction_edge_eV": 1.313, "absorption_edge's_rise_eV": 1.392, "optical_mass_in_electron_masses": 0.236, "unscreened_plasma_energy_eV": 1.8, "states_at_the_fermi_level_per_eV_cm3": 3.1e+21}, "rigid_bands'_change_with_spin_orbit_coupling": {"fermi_level's_depth_eV": -0.003, "optical_mass_percent": 0}}, "band_at_the_fermi_surface": {"slope_over_the_undoped_band's": 0.99, "at_each_pair_of_k_points": [0.99, 0.99, 0.99, 1.0], "with_only_the_seven_nearest_put_down_to_the_array": 0.99, "with_the_array's_own_slowing": 0.99, "weight_kept_percent": 99, "on_the_dopant_percent": 1.6, "mostly_in_its_shell": "p", "on_the_replaced_atom_when_undoped_percent": 1.1}, "scattering_potential_for_electrons_eV_ang3": 46.0}, "TASK, a meta-GGA made for band gaps": {"k_mesh": "6×6×6, shifted off Γ", "spin": "It was run without spin.", "outcome": "Each dopant gives 1 free electron to the host's conduction band, or 5.6×10²⁰ cm⁻³.", "gap_change_eV": 0.025, "conduction_edge": {"shift_eV": -0.03, "weight_kept_percent": 99, "on_the_dopant_percent": 0.9}, "valence_edge": {"shift_eV": -0.055, "weight_kept_percent": 99, "on_the_dopant_percent": 2.4}, "free_electrons": {"with_the_dopant": {"fermi_level_above_the_conduction_edge_eV": 1.239, "fermi_level_above_the_valence_edge_eV": 1.918, "absorption_edge's_rise_eV": 1.356, "optical_mass_in_electron_masses": 0.262, "unscreened_plasma_energy_eV": 1.71}, "undoped_in_a_uniform_background": {"gap_change_eV": -0.019, "fermi_level_above_the_conduction_edge_eV": 1.258, "absorption_edge's_rise_eV": 1.331, "optical_mass_in_electron_masses": 0.26, "unscreened_plasma_energy_eV": 1.72}, "undoped_with_rigid_bands": {"fermi_level_above_the_conduction_edge_eV": 1.256, "absorption_edge's_rise_eV": 1.348, "optical_mass_in_electron_masses": 0.261, "unscreened_plasma_energy_eV": 1.71, "states_at_the_fermi_level_per_eV_cm3": 3.1e+21}}, "band_at_the_fermi_surface": {"slope_over_the_undoped_band's": 1.0, "at_each_pair_of_k_points": [0.99, 0.99, 0.99, 1.0], "with_only_the_seven_nearest_put_down_to_the_array": 0.99, "with_the_array's_own_slowing": 0.99, "weight_kept_percent": 99, "on_the_dopant_percent": 1.8, "mostly_in_its_shell": "p", "on_the_replaced_atom_when_undoped_percent": 1.3}, "scattering_potential_for_electrons_eV_ang3": 52.0}, "LAK, a meta-GGA made for gaps and bonding": {"k_mesh": "6×6×6, shifted off Γ", "spin": "It was run without spin.", "outcome": "Each dopant gives 1 free electron to the host's conduction band, or 5.6×10²⁰ cm⁻³.", "gap_change_eV": 0.028, "conduction_edge": {"shift_eV": -0.024, "weight_kept_percent": 99, "on_the_dopant_percent": 1.0}, "valence_edge": {"shift_eV": -0.051, "weight_kept_percent": 99, "on_the_dopant_percent": 2.4}, "free_electrons": {"with_the_dopant": {"fermi_level_above_the_conduction_edge_eV": 1.163, "fermi_level_above_the_valence_edge_eV": 1.779, "absorption_edge's_rise_eV": 1.271, "optical_mass_in_electron_masses": 0.251, "unscreened_plasma_energy_eV": 1.75}, "undoped_in_a_uniform_background": {"gap_change_eV": -0.007, "fermi_level_above_the_conduction_edge_eV": 1.182, "absorption_edge's_rise_eV": 1.255, "optical_mass_in_electron_masses": 0.249, "unscreened_plasma_energy_eV": 1.75}, "undoped_with_rigid_bands": {"fermi_level_above_the_conduction_edge_eV": 1.183, "absorption_edge's_rise_eV": 1.263, "optical_mass_in_electron_masses": 0.25, "unscreened_plasma_energy_eV": 1.75, "states_at_the_fermi_level_per_eV_cm3": 3.2e+21}}, "band_at_the_fermi_surface": {"slope_over_the_undoped_band's": 1.0, "at_each_pair_of_k_points": [0.99, 0.99, 0.99, 1.0], "with_only_the_seven_nearest_put_down_to_the_array": 0.99, "with_the_array's_own_slowing": 0.99, "weight_kept_percent": 99, "on_the_dopant_percent": 1.8, "mostly_in_its_shell": "s", "on_the_replaced_atom_when_undoped_percent": 1.2}, "scattering_potential_for_electrons_eV_ang3": 42.0}}, "run_times": ["PBEsol relaxation of a doped cell in VASP, 6 runs (64 atoms): 264 to 582 s each on 8 vCPUs (AMD EPYC, Intel Xeon).", "r²SCAN relaxation of a doped cell in VASP, 2 runs (64 atoms): 648 to 3,035 s each on 32 vCPUs (AMD EPYC).", "r²SCAN bands of the doped cell in VASP (64 atoms): 1,040 s on 32 vCPUs (AMD EPYC).", "r²SCAN stress of the doped cell in VASP (64 atoms): 1,329 s on 32 vCPUs (AMD EPYC).", "r²SCAN stress of the undoped cell in VASP (64 atoms): 1,193 s on 32 vCPUs (AMD EPYC).", "r²SCAN bands of the undoped cell in VASP (64 atoms): 890 s on 32 vCPUs (AMD EPYC).", "r²SCAN bands of the undoped cell with carriers in a uniform background in VASP (64 atoms): 1,893 s on 32 vCPUs (AMD EPYC).", "TASK bands of the doped cell in VASP (64 atoms): 1,269 s on 32 vCPUs (AMD EPYC).", "TASK bands of the undoped cell in VASP (64 atoms): 1,438 s on 32 vCPUs (AMD EPYC).", "TASK bands of the undoped cell with carriers in a uniform background in VASP (64 atoms): 1,495 s on 32 vCPUs (Intel Xeon).", "LAK bands of the doped cell in VASP (64 atoms): 944 s on 32 vCPUs (AMD EPYC).", "LAK bands of the undoped cell in VASP (64 atoms): 1,113 s on 32 vCPUs (AMD EPYC).", "LAK bands of the undoped cell with carriers in a uniform background in VASP (64 atoms): 1,291 s on 32 vCPUs (AMD EPYC).", "HSE06 bands of the doped cell in VASP (64 atoms): 7,822 s on 32 vCPUs (AMD EPYC).", "HSE06 bands of the undoped cell in VASP (64 atoms): 6,549 s on 32 vCPUs (AMD EPYC).", "HSE06 bands of the undoped cell with carriers in a uniform background in VASP (64 atoms): 8,968 s on 32 vCPUs (AMD EPYC)."]}